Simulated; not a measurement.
{"title": "Selective deposition: MoO₂Cl₂ [dichlorodioxomolybdenum] on a layer of the inhibitor aniline on bare Ir(111)", "layer": {"each_molecule_binds_by": "aniline → aniline*", "molecules_in_the_full_cell": 2, "molecules_per_nm2": 1.3, "note": "The layer is taken as given here, whether or not it would form and last at a process's temperature."}, "notation": "A star marks what is bound to the surface, and an inhibitor's group is written as its formula in square brackets.", "series": [{"series": "Selective deposition: MoO₂Cl₂ [dichlorodioxomolybdenum] on a layer of aniline on each surface", "what_changes": "the surface"}, {"series": "Selective deposition: each precursor on a layer of aniline on bare Ir(111)", "what_changes": "the precursor"}, {"series": "Selective deposition: MoO₂Cl₂ [dichlorodioxomolybdenum] on a layer of each inhibitor on bare Ir(111)", "what_changes": "the inhibitor"}], "method": {"slab": "The slab was cut from the bulk crystal, with 4 atomic layers. The lowest 2 are held at the bulk's places. Its pattern was then repeated in a wider cell. Learned potentials proposed the layer's packing. For this record DFT relaxed all but the 50 held atoms of the slab's 128 (Ir₁₀₀C₁₂H₁₄N₂), in a periodic cell of 13.55 by 13.55 Å at 120° (1.59 nm²) that is 25 Å high. Those atoms and that height are the full layer's.", "dft": "Plane-wave PAW DFT, with a cutoff of 570 eV (around which the plane waves fade out), a 2×2 mesh of k-points shifted from Γ by 0.5 and 0.5 of a step, Gaussian smearing of 0.2 eV and a dipole correction. Each gas is one molecule in a box, at the same cutoff. Structures were converged on r²SCAN+rVV10's own forces, to 0.05 eV/Å, or at worst 0.1, unless a doubt says otherwise, by our optimiser, in which a learned potential only chooses the next point. Each energy is then a single point with a search for lower electronic states, magnetic ones included. The values in optB88-vdW and rev-vdW-DF2 are such single points on r²SCAN+rVV10's structures, and not those methods' own minima or saddles.", "search": "The structures were proposed by the potential PET-MAD (PET-MAD-S 1.6, learned from r²SCAN without spin), with D3(BJ) added. For binding, the whole precursor was dropped on the layer from up to 32 starts, and the lowest were briefly annealed with the layer. A reaction's own start counts as bound too, unless the potential's way in to it has a hump that would hinder it. A lower start behind such a hump is noted, or listed as a reaction if it binds by over 1.8 eV. Each search's energies count from the lowest, in DFT, of a few forms of the layer alone, among them any lower one that it had itself made. These reactions were searched, unless a note says otherwise: the sort that is fastest on the clean face and up to two others, at the roomiest places that the layer leaves, and the likeliest of a few sorts of attack on the inhibitor. For each, the precursor was lowered into the layer from up to 32 starts, held with its bonds half made, and annealed. The lowest structures were climbed to saddles, or scanned along those bonds. Where the top was low, the precursor was also drawn back out by stages, to look for a higher point on its way in. DFT then converged the best path's top and its products, but didn't follow the path between them. A saddle has a negative curvature in DFT along the reacting bonds, and may have soft unstable motions besides. Where none was reached, the top is a structure that springs held, without the springs' energy, which can lie above or below the true saddle. Where the way in has a top too, the values are for the one whose free energy at 500 K is estimated to be higher, and each rate takes whichever is higher by its own method and temperature. A second learned potential also annealed some of the best structures, and its structure is used where DFT found that clearly lower. A lower pose or path, or another reaction altogether, may exist.", "warnings": "The optimiser's points go through the program's interface for dynamics, which can warn of a trajectory's energy whenever the search jumps to an unrelated structure. A real change of electronic state at a given structure shows against its single point, and is then listed as a doubt.", "states": "All of these are r²SCAN+rVV10's, unless a key names another method. An atom's number is its place in the cell, and a bonded neighbour is any atom within about 1.3 times the sum of the covalent radii, which at a saddle can be a mere contact. Energies count from the surface before the step, with any arriving gas far away. The dipole is the whole cell's, and is positive where its positive end is on top. The room above a site is the mean distance to the inhibitors' nearest heavy atom from points 1.5, 3 and 4.5 Å above it, each counted up to 6 Å. Positions are those of the precursor and the atoms that hold it, with the vacuum along +z.", "rates": "Rates are by transition-state theory, from each named method's energies on r²SCAN+rVV10's structures, with a value for each temperature. The spread is the range of the methods' logarithms. rev-vdW-DF2 and optB88-vdW are close kin, so their agreement shows little. Gases are ideal, with their translation, rigid rotation, symmetry number and spin. Vibrations from the clean face are r²SCAN+rVV10's harmonic ones for the same sort of state without the inhibitor, so they leave out any entropy that crowding takes. Estimated vibrations come from a rule of ours, which turns a gas's rigid motions into soft vibrations and is fitted to calculated ones, so their prefactors are only typical ones. On 919 calculated states, most of them outside that fit, it misses the free energy's thermal part by 12% on average (about 13-fold in a rate at 280 °C), and by far more with bulky ligands, so it's shifted to match a like calculated state where there is one. Every site is taken to cover 0.2 nm², to match the calculated one, to ignore its neighbours and to trap each molecule that strikes it while it's empty. Desorption follows from that by detailed balance. “At once” marks a constant over kT/h, about 10¹³ s⁻¹, where this theory fails and no spread is given. A reaction's rate is how fast an unreacted site is converted for good, if that were its only reaction. A product can fall back until its by-product leaves, or until a further step uses it up, which is assumed to take a second. Only the time that a site spends unreacted is counted, so a rate can exceed that step's. A reaction with no barrier, whose product lies below the bound molecule, is taken straight from the gas, with no wait as that molecule, so its rate is an upper limit. The rate includes the wait for a molecule, so it can't exceed the collisions, and methods that all reach that limit may still differ on the barrier. Tunnelling, other conformers and a weakly bound molecule's free gliding are left out, so the spread isn't the whole error. These are single steps on an ideal face, and not rates of growth."}, "known_errors": ["This method's transition states missed our check against measurements: r²SCAN+rVV10 put 18 of 19, mostly of small molecules on silicon and metals, lower against the gas than experiments do, and was off by 0.38 eV on average (76% of their mean size, or 3.7 decades in a rate at 250 °C), and rev-vdW-DF2 by 0.30 eV (59%). A second check judged r²SCAN+rVV10's mean errors by pass marks that we fixed beforehand. Its measurements are mostly of small molecules, and its desorptions mostly of weakly bound ones, near 200 K. The 55 free-energy barriers to desorption from metals were 22% off, mostly too high, which passes, but is no better than guessing one value for all (rev-vdW-DF2 was 30% off, mostly too low, and misses). Without Au and Ag r²SCAN+rVV10's error is 32%, which would miss. The 31 on bare oxides and graphite were 18% off, which passes (rev-vdW-DF2 was 29% off, and misses). The 20 prefactors of desorption were 1.5 decades off, mostly too high, which only just passes, but is no better than guessing one value for all. The 16 free-energy barriers to a first reaction on metals were 26% off, mostly too low, which misses (rev-vdW-DF2 was 26% off, mostly too low, and misses). The 14 free-energy barriers to a layer's decomposition on metals were 51% off, mostly too high, which misses, and is no better than guessing one value for all (rev-vdW-DF2 was 50% off, and misses). The worst was four times too high, in a perfect layer that left its fragments no free site, and 3 more layers gave no value. The 10 chances that a precursor reacts at a collision were 4.2 decades off, too high in 8, which misses, and is no better than guessing one value for all (rev-vdW-DF2 was 4.0 decades off, too high in 8, and misses). About half of those references are our estimates from the dose that saturates a face, whereas the calculation is for its best site. The 12 chances that H₂ or CH₄ reacts at a collision with a metal were 1.6 decades off, too high in 12, which passes (rev-vdW-DF2 was 1.0 decades off, too high in 10, and passes). The 43 full layers' densities were 27% off, which misses. On metals the outcome was right for 42 of 43 molecules that react on heating, and 18 of 27 that leave whole, which misses. Another 5 of its slowest cases hadn't ended. No rate was checked for a precursor of Mo, Ru or Hf, on a native oxide, or for any precursor on a layer.", "The layer is one packing in a small periodic cell, on an ideal slab, and a missing molecule repeats in every cell. A real layer has a range of gaps, and boundaries and dirt, and can spread aside to make room. A co-reactant can also change it, as by hydrolysing a silane's remaining ligands. So these numbers don't say whether a real film grows. No barrier in a layer has been checked against a measurement.", "Forty cases on layers were searched again, from another seed and with twice the effort. In r²SCAN+rVV10, 76 bound states moved by 0.06 eV on average (5% of the binding), and three were lower by 0.2 to 0.9 eV. 126 reactions' tops moved by 0.15 eV (13% of their mean distance from the gas's level): 12 were lower by 0.2 to 1.3 eV, and 14 higher by 0.2 to 1.0. So the fastest rate at 250 °C moved over a hundredfold on 17 of 75 faces. Both searches share their potentials and their rules for sites, and can miss the same path.", "Outside the rates, energies are electronic ones, extrapolated to no smearing, with no zero-point, thermal or entropy terms and no spin–orbit coupling. They hold for this slab and coverage, and the slab's size wasn't varied for this case.", "These are calculated steps on ideal slabs, and no forecast of whether or where a film grows, even where the methods agree. A rule that we built on such steps called 22 of 50 published cases of selective deposition rightly (44%), where always saying “no selectivity” gets 25."], "on_the_full_layer": {"the_layer_alone": {"room_above_the_roomiest_site_Å": 4.9, "work_function_eV": 3.57, "dipole_e_Å": 1.83}, "binding": {"value": {"quantity": "adsorption energy of the whole precursor, which is negative where it binds", "eV": {"r²SCAN+rVV10": -2.86, "optB88-vdW": -2.33, "rev-vdW-DF2": -2.29}, "agreement": "The slab's 3 methods with dispersion agree on the sign, and span 0.57 eV, or 20% of r²SCAN+rVV10's value."}, "held_by": "bonding of its Mo to the face's Ir, bonding of its O to the face's Ir, bonding of its Cl to the face's Ir, hydrogen bonding of its O to an inhibitor's H and hydrogen bonding of its Cl to an inhibitor's H", "shortest_distances_Å": {"its Cl to the face's Ir": 2.49, "its O to the face's Ir": 2.12, "its Mo to the face's Ir": 2.38}, "height_of_its_Mo_above_the_undisturbed_layer's_highest_heavy_atom_Å": 0.1, "bader_charge_of_the_bound_molecule_e": -0.83}, "reactions": [{"sort": "scission of its Mo–Cl bond", "equation": "MoO₂Cl₂ → MoO₂Cl* + Cl*", "outcome": "DFT converged a saddle, which in the learned potential leads from the whole precursor to the products. On the way in between the inhibitors, the potential found no hump that lay above both its own top of the reaction and a level 1.1 eV under the gas. That top lies below the bound precursor, so no barrier from there was found.", "values": [{"quantity": "energy of the saddle, from the layer and the gas apart", "eV": {"r²SCAN+rVV10": -2.9, "optB88-vdW": -2.31, "rev-vdW-DF2": -2.29}, "agreement": "The slab's 3 methods with dispersion agree on the sign, and span 0.61 eV, or 21% of r²SCAN+rVV10's value."}, {"quantity": "that top less the same reaction's on the clean face, each from its own reactants apart, in its own cell and at its own best site, which needn't be the same one", "eV": {"r²SCAN+rVV10": -0.49, "optB88-vdW": -0.5, "rev-vdW-DF2": -0.47}, "agreement": "The slab's 3 methods with dispersion agree on the sign, and span 0.03 eV, or 6% of r²SCAN+rVV10's value."}, {"quantity": "reaction energy with all the products on the surface, from the layer and the gas apart", "eV": {"r²SCAN+rVV10": -3.06, "optB88-vdW": -2.53, "rev-vdW-DF2": -2.5}, "agreement": "The slab's 3 methods with dispersion agree on the sign, and span 0.56 eV, or 18% of r²SCAN+rVV10's value."}], "states": [{"state": "the reaction's top", "energy_eV": -2.9, "lengths_Å": {"Mo129–Cl133": 3.93, "Mo129–Ir98": 2.36, "Cl133–Ir96": 2.43}, "height_of_its_Mo_above_the_undisturbed_layer's_highest_heavy_atom_Å": 0.0, "bonded_neighbours_Å": {"Ir96": "Cl133 2.43, 9 Ir at 2.68 to 2.76", "Ir98": "Mo129 2.36, 9 Ir at 2.61 to 2.81", "Mo129": "O131 1.77, O130 1.78, Cl132 2.28, Ir98 2.36, Ir99 2.88, Ir100 2.90", "Cl133": "Ir96 2.43"}, "bader_charges_e": {"Ir96": 0.08, "Ir98": -0.31, "Mo129": 2.04, "Cl133": -0.49}, "work_function_eV": 4.07, "dipole_e_Å": 1.39}, {"state": "the products on the surface", "energy_eV": -3.06, "lengths_Å": {"Mo129–Cl133": 5.9, "Mo129–Ir98": 2.4, "Cl133–Ir96": 3.74}, "height_of_its_Mo_above_the_undisturbed_layer's_highest_heavy_atom_Å": 0.1, "bonded_neighbours_Å": {"Ir96": "9 Ir at 2.66 to 2.73", "Ir98": "Mo129 2.40, 9 Ir at 2.62 to 2.81", "Mo129": "O131 1.72, O130 1.79, Cl132 2.29, Ir98 2.40, Ir99 2.97, Ir100 3.12", "Cl133": "Ir93 2.52, Ir88 2.53, Ir92 2.58"}, "bader_charges_e": {"Ir96": -0.09, "Ir98": -0.33, "Mo129": 2.1, "Cl133": -0.43}, "work_function_eV": 4.09, "dipole_e_Å": 1.36}]}, {"sort": "the reaction of a pose as DFT relaxed it", "equation": "MoO₂Cl₂ → its products* (Mo–Cl parted)", "outcome": "A pose that the learned potential had reached from the gas, with springs keeping the precursor whole, reacted as DFT relaxed it. No barrier before that pose was searched for.", "values": [{"quantity": "reaction energy with all the products on the surface, from the layer and the gas apart", "eV": {"r²SCAN+rVV10": -3.36, "optB88-vdW": -2.76, "rev-vdW-DF2": -2.73}, "agreement": "The slab's 3 methods with dispersion agree on the sign, and span 0.63 eV, or 19% of r²SCAN+rVV10's value."}], "states": [{"state": "the products on the surface", "energy_eV": -3.36, "height_of_its_Mo_above_the_undisturbed_layer's_highest_heavy_atom_Å": 0.0, "bonded_neighbours_Å": {"Mo129": "O131 1.78, O130 1.82, Cl133 2.34, Cl132 2.75, Ir89 2.45, Ir93 2.74, Ir94 2.82"}, "bader_charges_e": {"Mo129": 1.99}, "work_function_eV": 4.27, "dipole_e_Å": 1.22}], "positions_Å": {"the products on the surface": "Ir88 8.09 1.55 12.65; Ir89 9.45 3.95 12.65; Ir93 10.87 1.47 12.65; Ir94 12.24 3.94 12.69; Mo129 10.47 3.19 14.74; O130 12.09 4.04 14.78; O131 11.03 1.49 14.72; Cl132 8.12 1.81 15.05; Cl133 9.66 4.40 16.57"}}], "not_searched": ["No further reaction was searched, since in the learned potential the precursor reacts freely with the face itself."], "rates": {"celsius": [250, 400, 550], "gas_pressure_Pa": 10, "log10_collisions_with_a_site_per_second": [4.2, 4.2, 4.1], "the_whole_molecule": {"vibrations": "estimated", "entropy_of_adsorption_J_per_mol_K_at_400_C_and_1_bar": -191, "desorption": {"log10_prefactor_per_second_at_400_C": 17.9, "arrhenius_activation_energy_eV_at_400_C": {"r²SCAN+rVV10": 2.78, "rev-vdW-DF2": 2.22, "optB88-vdW": 2.26}, "log10_rate_constant_per_second": {"r²SCAN+rVV10": [-8.9, -2.9, 0.9], "rev-vdW-DF2": [-3.5, 1.3, 4.3], "optB88-vdW": [-3.9, 1.0, 4.1], "spread": [5.4, 4.2, 3.4]}}, "log10_share_of_sites_taken_if_it_did_not_react": {"r²SCAN+rVV10": [0.0, 0.0, 0.0], "rev-vdW-DF2": [0.0, 0.0, -0.4], "optB88-vdW": [0.0, 0.0, -0.3], "spread": [0.0, 0.0, 0.4]}}, "reactions": [{"equation": "MoO₂Cl₂ → MoO₂Cl* + Cl*", "note": "By r²SCAN+rVV10 at 250 °C its product mostly falls back, so its rate rests on the assumed further step, and would be higher if that is quicker.", "vibrations": "from the clean face and estimated", "over_its_transition_state_from_the_bound_molecule": {"log10_rate_constant_per_second": {"r²SCAN+rVV10": ["at once", "at once", 13.2], "rev-vdW-DF2": [12.7, 12.8, 12.9], "optB88-vdW": [12.5, 12.6, 12.7], "spread": [null, null, 0.5]}}, "log10_rate_per_site_per_second_if_it_were_the_only_reaction": {"r²SCAN+rVV10": [2.0, 1.7, 1.5], "rev-vdW-DF2": [2.0, 1.7, 1.1], "optB88-vdW": [2.0, 1.6, 1.2], "spread": [0.0, 0.1, 0.4]}}, {"equation": "MoO₂Cl₂ → its products* (Mo–Cl parted)", "note": "No barrier was found on the path to its product, so its rate is an upper limit.", "vibrations": "estimated", "log10_chance_that_a_colliding_molecule_reacts_before_it_leaves": {"r²SCAN+rVV10": [0.0, 0.0, 0.0], "rev-vdW-DF2": [0.0, 0.0, -1.4], "optB88-vdW": [0.0, 0.0, -1.2], "spread": [0.0, 0.0, 1.4]}, "log10_rate_per_site_per_second_if_it_were_the_only_reaction": {"r²SCAN+rVV10": [4.2, 4.2, 4.1], "rev-vdW-DF2": [4.2, 4.2, 2.7], "optB88-vdW": [4.2, 4.2, 2.9], "spread": [0.0, 0.0, 1.4]}}]}}, "on_the_layer_with_one_molecule_missing": {"the_layer_alone": {"room_above_the_roomiest_site_Å": 5.6, "work_function_eV": 4.42, "dipole_e_Å": 1.09}, "binding": {"value": {"quantity": "adsorption energy of the whole precursor, which is negative where it binds", "eV": {"r²SCAN+rVV10": -2.65, "optB88-vdW": -2.09, "rev-vdW-DF2": -2.09}, "agreement": "The slab's 3 methods with dispersion agree on the sign, and span 0.56 eV, or 21% of r²SCAN+rVV10's value."}, "held_by": "bonding of its Mo to the face's Ir, bonding of its Cl to the face's Ir, bonding of its O to the face's Ir and hydrogen bonding of its O to an inhibitor's H", "shortest_distances_Å": {"its O to the face's Ir": 2.06, "its Cl to the face's Ir": 2.4, "its Mo to the face's Ir": 2.45}, "height_of_its_Mo_above_the_undisturbed_layer's_highest_heavy_atom_Å": 0.1, "bader_charge_of_the_bound_molecule_e": -0.62, "notes_on_the_results": {"doubts": ["The precursor binds less strongly here than on the full layer. That layer's pose was tried here too, less the missing molecule, and did worse than there."]}}, "reactions": [{"sort": "scission of its Mo–Cl bond", "equation": "MoO₂Cl₂ → MoO₂Cl* + Cl*", "outcome": "DFT converged a saddle. On the way in between the inhibitors, the potential found no hump that lay above both its own top of the reaction and a level 1.1 eV under the gas.", "doubts": ["Some of these results are doubtful; see the notes after them."], "values": [{"quantity": "energy of the saddle, from the layer and the gas apart", "eV": {"r²SCAN+rVV10": -2.1, "optB88-vdW": -1.62, "rev-vdW-DF2": -1.61}, "agreement": "The slab's 3 methods with dispersion agree on the sign, and span 0.49 eV, or 23% of r²SCAN+rVV10's value."}, {"quantity": "barrier, from the bound precursor to the saddle", "eV": {"r²SCAN+rVV10": 0.55, "optB88-vdW": 0.47, "rev-vdW-DF2": 0.48}, "agreement": "The slab's 3 methods with dispersion span 0.08 eV, or 15% of r²SCAN+rVV10's value."}, {"quantity": "that top less the same reaction's on the clean face, each from its own reactants apart, in its own cell and at its own best site, which needn't be the same one", "eV": {"r²SCAN+rVV10": 0.31, "optB88-vdW": 0.19, "rev-vdW-DF2": 0.22}, "agreement": "The slab's 3 methods with dispersion agree on the sign, and span 0.12 eV, or 39% of r²SCAN+rVV10's value."}, {"quantity": "reaction energy with all the products on the surface, from the layer and the gas apart", "eV": {"r²SCAN+rVV10": -2.92, "optB88-vdW": -2.25, "rev-vdW-DF2": -2.3}, "agreement": "The slab's 3 methods with dispersion agree on the sign, and span 0.67 eV, or 23% of r²SCAN+rVV10's value."}], "states": [{"state": "the reaction's top", "energy_eV": -2.1, "lengths_Å": {"Mo115–Cl119": 2.48, "Mo115–Ir90": 2.61, "Cl119–Ir89": 3.49}, "height_of_its_Mo_above_the_undisturbed_layer's_highest_heavy_atom_Å": 0.1, "bonded_neighbours_Å": {"Ir89": "9 Ir at 2.64 to 2.80", "Ir90": "Mo115 2.61, 9 Ir at 2.67 to 2.80", "Mo115": "O117 1.77, O116 1.80, Cl118 2.34, Cl119 2.48, Ir90 2.61, Ir94 2.71, Ir76 2.85", "Cl119": "Mo115 2.48"}, "bader_charges_e": {"Ir89": -0.06, "Ir90": -0.15, "Mo115": 2.09, "Cl119": -0.51}, "work_function_eV": 5.13, "dipole_e_Å": 0.46}, {"state": "the products on the surface", "energy_eV": -2.92, "lengths_Å": {"Mo115–Cl119": 4.45, "Mo115–Ir90": 2.46, "Cl119–Ir89": 2.49}, "height_of_its_Mo_above_the_undisturbed_layer's_highest_heavy_atom_Å": 0.0, "bonded_neighbours_Å": {"Ir89": "Cl119 2.49, 9 Ir at 2.64 to 2.77", "Ir90": "Mo115 2.46, 9 Ir at 2.65 to 2.82", "Mo115": "O117 1.76, O116 1.80, Cl118 2.27, Ir90 2.46, Ir94 2.72, Ir76 2.82", "Cl119": "Ir89 2.49, Ir88 2.51, Ir84 2.58"}, "bader_charges_e": {"Ir89": 0.04, "Ir90": -0.28, "Mo115": 2.01, "Cl119": -0.4}, "work_function_eV": 4.65, "dipole_e_Å": 0.88}], "positions_Å": {"the reaction's top": "Ir76 13.60 6.31 12.66; Ir89 9.46 3.86 12.55; Ir90 10.84 6.30 12.61; Ir94 12.19 3.85 12.69; Mo115 11.95 5.49 14.83; O116 12.29 3.72 14.75; O117 13.49 6.36 14.77; Cl118 11.89 5.47 17.17; Cl119 9.60 6.20 15.14"}, "notes_on_the_results": {"doubts": ["Its saddle wasn't followed down to the reactants and the products."]}}], "not_searched": ["No further reaction was searched, since in the learned potential the precursor reacts freely with the face itself."], "rates": {"celsius": [250, 400, 550], "gas_pressure_Pa": 10, "log10_collisions_with_a_site_per_second": [4.2, 4.2, 4.1], "the_whole_molecule": {"vibrations": "estimated", "entropy_of_adsorption_J_per_mol_K_at_400_C_and_1_bar": -191, "desorption": {"log10_prefactor_per_second_at_400_C": 17.9, "arrhenius_activation_energy_eV_at_400_C": {"r²SCAN+rVV10": 2.58, "rev-vdW-DF2": 2.02, "optB88-vdW": 2.02}, "log10_rate_constant_per_second": {"r²SCAN+rVV10": [-7.0, -1.4, 2.1], "rev-vdW-DF2": [-1.6, 2.8, 5.5], "optB88-vdW": [-1.6, 2.8, 5.5], "spread": [5.4, 4.2, 3.4]}}, "log10_share_of_sites_taken_if_it_did_not_react": {"r²SCAN+rVV10": [0.0, 0.0, 0.0], "rev-vdW-DF2": [0.0, 0.0, -1.4], "optB88-vdW": [0.0, 0.0, -1.4], "spread": [0.0, 0.0, 1.4]}}, "reactions": [{"equation": "MoO₂Cl₂ → MoO₂Cl* + Cl*", "note": "By r²SCAN+rVV10 at 250 °C its product mostly falls back, so its rate rests on the assumed further step, and would be higher if that is quicker, as when its parts move apart on the metal or one of them desorbs.", "vibrations": "from the clean face and estimated", "over_its_transition_state_from_the_bound_molecule": {"log10_prefactor_per_second_at_400_C": 13.2, "arrhenius_activation_energy_eV_at_400_C": {"r²SCAN+rVV10": 0.61, "rev-vdW-DF2": 0.54, "optB88-vdW": 0.53}, "log10_rate_constant_per_second": {"r²SCAN+rVV10": [7.4, 8.7, 9.5], "rev-vdW-DF2": [8.1, 9.2, 9.9], "optB88-vdW": [8.1, 9.2, 10.0], "spread": [0.7, 0.5, 0.5]}}, "log10_reverse_rate_constant_per_second": {"r²SCAN+rVV10": [4.8, 6.5, 7.6], "rev-vdW-DF2": [6.0, 7.5, 8.4], "optB88-vdW": [6.5, 7.9, 8.8], "spread": [1.7, 1.4, 1.2]}, "log10_rate_of_first_reaching_its_product_per_site_per_second": {"r²SCAN+rVV10": [4.2, 4.2, 4.1], "rev-vdW-DF2": [4.2, 4.2, 4.1], "optB88-vdW": [4.2, 4.2, 4.1], "spread": [0.0, 0.0, 0.0]}, "log10_rate_per_site_per_second": {"r²SCAN+rVV10": [2.6, 2.2, 1.9], "rev-vdW-DF2": [2.0, 1.7, 0.1], "optB88-vdW": [1.6, 1.3, -0.2], "spread": [1.0, 0.9, 2.1]}}]}}, "run_times": ["annealing of the layer with the learned potential PET-MAD and D3(BJ), 2 runs (114 to 128 atoms): 266 to 300 s each on 16 vCPUs (Intel Xeon).", "search for the precursor's poses on the layer with the learned potential PET-MAD and D3(BJ), 2 runs (119 to 133 atoms): 449 to 706 s each on 16 vCPUs (AMD EPYC, Intel Xeon).", "search for the precursor's reaction in the layer with the learned potential PET-MAD and D3(BJ), 2 runs (119 to 133 atoms): 2,128 to 2,520 s each on 16 vCPUs (AMD EPYC).", "r²SCAN+rVV10 relaxation of a molecule in the DFT code, with the learned potential PET-MAD choosing the steps (5 atoms): 22 s on 8 vCPUs (AMD EPYC).", "r²SCAN+rVV10 single point of a molecule in the DFT code, with a search for lower electronic states (5 atoms): 30 s on 8 vCPUs (AMD EPYC).", "r²SCAN+rVV10 relaxation, with the learned potential PET-MAD choosing the steps, 9 runs (114 to 133 atoms): 224 to 854 s each on 16 vCPUs (AMD EPYC, Intel Xeon).", "anneals by molecular dynamics, and relaxations with a learned potential, and not DFT, 5 runs (119 to 133 atoms): 124 to 158 s each on one shared H100.", "r²SCAN+rVV10 single point, with a search for lower electronic states, 10 runs (114 to 133 atoms): 1,651 to 3,288 s each on 16 vCPUs (AMD EPYC, Intel Xeon).", "r²SCAN+rVV10 search for a saddle in the DFT code, with the learned potential PET-MAD choosing the steps, 2 runs (119 to 133 atoms): 511 to 2,566 s each on 16 vCPUs (AMD EPYC).", "rev-vdW-DF2 single point, with a search for lower electronic states, 8 runs (114 to 133 atoms): 750 to 2,818 s each on 16 vCPUs (AMD EPYC, Intel Xeon).", "optB88-vdW single point, with a search for lower electronic states, 9 runs (114 to 133 atoms): 809 to 3,159 s each on 16 vCPUs (AMD EPYC, Intel Xeon).", "rev-vdW-DF2 single point of a molecule in the DFT code, with a search for lower electronic states (5 atoms): 27 s on 8 vCPUs (AMD EPYC).", "optB88-vdW single point of a molecule in the DFT code, with a search for lower electronic states (5 atoms): 28 s on 8 vCPUs (AMD EPYC).", "a run of the DFT code that needed more memory (119 atoms): 1,661 s on 16 vCPUs (Intel Xeon).", "rev-vdW-DF2 single point, with a search for lower electronic states (119 atoms): 551 s on 32 vCPUs (AMD EPYC)."]}